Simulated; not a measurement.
{"formula": "Sr2NiNbO6", "space_group": "C2/m", "property": "relaxed structure and formation energy", "method": {"name": "r²SCAN+U (U = 2.4 eV on Ni)", "program": "dft", "known_error": "On oxides and halides with a U in our tests, it missed measured formation enthalpies by 0.03 eV per atom and volumes by 1% on average. Its competing phases and elements may have used any of our builds. Put on one zero, their energies agreed within 0.13 meV per atom in nine of ten, but about one magnetic run in fifty ended in another state."}, "notes": ["A learned potential took the relaxation's first steps, and DFT finished it. No distortion of lower symmetry was looked for, except any that an order of spins or orbitals brings, so the crystal may be unstable against one.", "The hull is built from a list of measured and predicted phases of these elements, in the same method. Most of those were relaxed by a learned potential and then loosely by DFT, which in a few left the potential's cell as it was.", "The energies of the metals with a U, and of O₂, F₂ and Cl₂, each have a shift that is fitted to measured formation enthalpies.", "The states at the Fermi level are averaged over about 0.1 eV.", "A label such as O1 counts that element's sites, in the structure's order.", "The formation energy is relative to fcc Sr (ferromagnetic in r²SCAN, unlike the real metal; the moments lower that metal by about 8 meV per Sr atom), Ni's fitted energy, bcc Nb and O₂'s fitted energy.", "Our list of phases has no other structure of this formula, so none was compared.", "r²SCAN+U can choose the wrong magnetic order, or give one to a crystal that really has none."], "caution": "Some of these results are doubtful; see the notes after them.", "values": {"formation_energy_eV_per_atom": -2.723, "energy_above_hull_meV_per_atom": 9, "band_gap_eV": 0.0, "states_at_fermi_level_per_eV_per_atom": 0.14, "unenhanced_sommerfeld_coefficient_mJ_per_K2_per_mol_of_atoms": 0.32, "density_g_per_cm3": 5.81, "volume_Å3_per_atom": 12.09, "magnetic_order": "ferromagnetic", "kind_of_order_is_decided_in_this_method": false, "net_moment_μB_per_formula_unit": 1.0, "dimensions_of_bonding": 3, "is_polar": false, "nearest_neighbours_Å": {"Ni–O": 1.96, "Nb–O": 1.97, "Sr–O": 2.61}, "neighbours": {"Sr": "12 O at 2.61 to 2.95 Å [SrO₁₂ cuboctahedron]", "Ni": "6 O (2 at 1.96 and 4 at 1.97 Å) [NiO₆ octahedron]", "Nb": "6 O at 1.97 Å [NbO₆ octahedron]", "O1": "1 Ni at 1.96 Å, 1 Nb at 1.97 Å (Ni–O–Nb 170°) and 4 Sr (1 at 2.61, 2 at 2.78 and 1 at 2.95 Å)", "O2": "1 Ni at 1.97 Å, 1 Nb at 1.97 Å (Ni–O–Nb 173°) and 4 Sr (1 at 2.68, 1 at 2.69 and 2 at 2.86 Å)"}, "shortest_distances_of_other_pairs_Å": {"Sr–Ni": 3.39, "Sr–Nb": 3.4, "Sr–Sr": 3.91, "Ni–Nb": 3.91}, "lowest_mixture_of_other_formulas": [{"formula": "Sr5Nb4O15", "space_group": "P-3c1", "share_of_atoms": 0.6, "formation_energy_eV_per_atom": -3.308, "structure_is_from": "the Materials Project"}, {"formula": "Sr4Ni3O9", "space_group": "P321", "share_of_atoms": 0.2, "formation_energy_eV_per_atom": -2.105, "structure_is_from": "the Materials Project"}, {"formula": "SrNiO3", "space_group": "Pnma", "share_of_atoms": 0.125, "formation_energy_eV_per_atom": -1.87, "structure_is_from": "our own calculations"}, {"formula": "NiO", "space_group": "Fm-3m", "share_of_atoms": 0.075, "formation_energy_eV_per_atom": -1.234, "structure_is_from": "the Materials Project"}], "energy_above_that_mixture_meV_per_atom": 9}, "structure": {"cell": {"a": 9.603, "b": 5.55, "c": 5.568, "beta": 125.43}, "sites": [["Sr", "4i", 0.2503, 0, 0.7509], ["Ni", "2a", 0, 0, 0], ["Nb", "2d", 0, 0.5, 0.5], ["O", "4i", 0.2491, 0, 0.2801], ["O", "8j", 0.0157, 0.2497, 0.7658]], "relaxed_in": "r²SCAN+U (U = 2.4 eV on Ni)", "before_relaxation": {"source": "a calculated one from the Alexandria database", "space_group": "P2_1/c", "cell": {"a": 5.673, "b": 5.641, "c": 9.736, "beta": 125.6}, "sites": [["Sr", "4e", 0.2513, 0.0114, 0.7492], ["Ni", "2a", 0, 0, 0], ["Nb", "2d", 0.5, 0, 0.5], ["O", "4e", 0.2017, 0.0037, 0.2489], ["O", "4e", 0.2596, 0.7325, 0.0243], ["O", "4e", 0.2927, 0.2345, 0.0246]]}}, "notes_on_the_results": {"notes": ["The crystal's relaxation began in space group P2_1/c with 20 atoms in the primitive cell, and ended within 0.03 Å of the higher symmetry of space group C2/m.", "Through its 12 O, Sr shares faces with 6 Sr, 4 Ni and 4 Nb, and corners with 12 Sr. Through its 6 O, Ni shares faces with 8 Sr, and corners with 6 Nb. Through its 6 O, Nb shares faces with 8 Sr, and corners with 6 Ni.", "The magnetic order is undecided, since the lowest states are too close to rank with confidence.", "Occupations of the d shells' natural orbitals, out of 1 for each spin, with U = 2.4 eV on Ni: Ni, majority 1.00 × 3, 0.86, 0.84 and minority 0.99 × 3, 0.23 × 2.", "The electrons with a U may settle in several states, and this is the lowest that a search found in this cell.", "Its electrons could fill whole bands, but these overlap the next by at least 1.12 eV.", "The crystal comes out as a metal with its U, which suits insulators: a U favours moments, and an order of charges or orbitals that would open a gap can be missed."]}, "run_times": {"relaxation_and_ground_state": ["The learned potential PET-OMat, first guess at the structure, which DFT may not use (20 atoms): 19 s on 4 vCPUs (AMD EPYC).", "r²SCAN+U single point, 14 runs (20 atoms, spin-polarised): from 14 s (24 k-points, light settings) to 21 s (36 k-points) on 4 vCPUs (AMD EPYC), summing to 4.0 min.", "r²SCAN+U single point, 16 runs: from 10 s (20 atoms, 120 k-points, spin-polarised, light settings) to 93 s (80 atoms, 36 k-points, spin-polarised, light settings) on 16 vCPUs (AMD EPYC), summing to 8.4 min.", "r²SCAN+U search for the lowest filling of the orbitals, 3 runs (20 atoms, spin-polarised, light settings): from 16 s (12 k-points) to 53 s (8 k-points) on 4 vCPUs (AMD EPYC), summing to 1.8 min.", "r²SCAN+U relaxation, 4 runs (spin-polarised): from 51 s (40 atoms, 80 k-points, 2 steps) to 1.8 min (40 atoms, 48 k-points, 11 steps) on 16 vCPUs (AMD EPYC), summing to 4.8 min.", "r²SCAN+U single point with band energies, 2 runs (10 atoms, 9×9×9 k-mesh, spin-polarised): 20 s (bands at 5 k-points) and 29 s (bands at 476 k-points) on 16 vCPUs (AMD EPYC).", "Together these used 4.2 vCPU-hours."]}}